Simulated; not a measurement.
{"formula": "CdZnTeSe", "space_group": "Cc", "property": "quasiparticle band gap", "method": {"name": "G₀W₀ from r²SCAN, without phonons or spin–orbit coupling, but for the values that name the coupling", "program": "dft", "known_error": "In our tests on 16 semiconductors with heavy atoms, none an oxide, G₀W₀ from r²SCAN missed the measured band gap by 0.2 eV on average without spin–orbit coupling, and by 0.13 with it."}, "notes": ["For the gap with spin–orbit coupling, each band edge is moved as the coupling moves it in r²SCAN.", "The DFT code gives the quasiparticle levels, and our own scripts extrapolate them in plane waves and k-points and interpolate them onto a denser mesh of k-points."], "structure": {"cell": {"a": 8.637, "b": 8.634, "c": 7.363, "beta": 125.16}, "sites": [["Cd", "4a", 0, 0.1352, 0], ["Zn", "4a", 0.023, 0.3875, 0.4997], ["Te", "4a", 0.1517, 0.1377, 0.7501], ["Se", "4a", 0.1255, 0.3885, 0.2497]], "relaxed_in": "r²SCAN+rVV10", "starting_structure": "a calculated one from the Open Quantum Materials Database"}, "values": {"band_gap_eV": 1.99, "gap_type": "direct", "valence_top_at": "Γ", "conduction_bottom_at": "Γ", "least_direct_gap_eV": 1.99, "numerical_error_eV": 0.06, "quasiparticle_weight_at_valence_top": 0.78, "quasiparticle_weight_at_conduction_bottom": 0.8, "gap_between_the_same_states_in_r²SCAN_eV": 1.34, "gap_between_the_same_states_with_bare_exchange_eV": 7.0, "band_gap_with_spin_orbit_eV": 1.83, "least_direct_gap_with_spin_orbit_eV": 1.83}, "ground_state": {"method": "r²SCAN+rVV10", "program": "dft", "energy_above_hull_meV_per_atom": 35, "band_gap_eV": 1.3, "band_gap_with_spin_orbit_eV": 1.14, "magnetic_order": "none"}, "notes_on_the_results": {"notes": ["G₀W₀ starts from r²SCAN without rVV10, whose gap on this structure is 1.34 eV.", "On 60 k-points, with the screening and the empty bands cut off at 100 eV, G₀W₀'s gap is an unconverged 1.94 eV. Extrapolating the mesh, from 27 and 60 points, changes that by +0.04 eV. Extrapolating the basis, by runs with harder PAW files and cutoffs of up to 260 eV on a coarser mesh, and by a remainder that is fitted to higher cutoffs in small cells, changes it by +0.01 eV. The numerical error is about ±0.06 eV, mostly from the basis."]}, "run_times": {"this_property": ["G₀W₀@r²SCAN quasiparticle energies with their ground state, 3 runs (8 atoms): from 27 s (3×3×3 k-mesh, 574 bands, 100 eV screening cutoff) to 62 s (4 k-points, 2,209 bands, 260 eV screening cutoff) on 16 vCPUs (AMD EPYC), summing to 2.3 min.", "G₀W₀@r²SCAN quasiparticle energies with their ground state, 3 runs (8 atoms, 4 k-points): from 15 s (574 bands, 100 eV screening cutoff) to 57 s (1,152 bands, 165 eV screening cutoff) on 4 vCPUs (AMD EPYC), summing to 1.7 min.", "r²SCAN+rVV10 single point with band energies (8 atoms, 45 k-points, bands at 28 k-points): 15 s on 4 vCPUs (AMD EPYC).", "r²SCAN single point, 2 runs (8 atoms): 11 s (45 k-points) and 23 s (180 k-points) on 4 vCPUs (AMD EPYC).", "r²SCAN single point with band energies, 2 runs (8 atoms, 45 k-points): 10 s (bands at 5 k-points) and 28 s (bands at 106 k-points) on 4 vCPUs (AMD EPYC).", "r²SCAN+SOC single point with band energies (8 atoms, 45 k-points, with a search for the band edges over many further k-points): 16 s on 16 vCPUs (AMD EPYC).", "Together these used 54 vCPU-minutes."]}}